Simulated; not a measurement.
{"formula": "HfIr4Sn6", "space_group": "I-42m", "property": "electric field gradients and quadrupole couplings", "method": {"name": "r²SCAN", "program": "dft", "known_error": "These runs use's own PAW data, which differ from the ground state's."}, "notes": ["The gradients are for atoms at rest. Vzz is the tensor's principal value of largest size. A coupling is the size of eQVzz/h, for the isotope's tabulated quadrupole moment Q (Stone, IAEA, INDC(NDS)-0833, 2021). A site's number counts its element's sites in the structure's order.", "Spin–orbit coupling is left out, which can move the gradients at and beside Hf, Ir and Sn. In our tests it moved some heavy elements' by next to nothing, and Bi's in Bi₂Se₃ by over half."], "caution": "Some of these results are doubtful; see the notes after them.", "values": {"sites": {"Hf": {"Vzz_1e21_V_per_m2": 14.3, "asymmetry": 0.0, "isotope": "177Hf", "quadrupole_coupling_size_MHz": 1165, "highest_NQR_line_MHz": 250}, "Ir": {"Vzz_1e21_V_per_m2": -5.46, "asymmetry": 0.19, "Vzz_axis": "at 85° to its shortest bond (to Sn)", "isotope": "191Ir", "quadrupole_coupling_size_MHz": 108, "highest_NQR_line_MHz": 54.2}, "Sn1": {"Vzz_1e21_V_per_m2": 36.1, "asymmetry": 0.41}, "Sn2": {"Vzz_1e21_V_per_m2": -21.1, "asymmetry": 0.22}}}, "structure": {"cell": {"a": 6.924, "c": 9.655}, "sites": [["Hf", "2a", 0, 0, 0], ["Ir", "8i", 0.197, 0.197, 0.4294], ["Sn", "4c", 0, 0.5, 0], ["Sn", "8i", 0.1508, 0.1508, 0.7102]], "relaxed_in": "r²SCAN", "starting_structure": "a guess, made by putting other elements into a known structure and scaling its cell"}, "ground_state": {"method": "r²SCAN", "program": "dft", "energy_above_hull_meV_per_atom": 191, "magnetic_order": "none"}, "notes_on_the_results": {"notes": ["By Löwdin's projections in the DFT code, Ir's d orbitals hold 8.23 electrons, and dxy + dx²−y² − (dxz + dyz)/2 − dz² is −0.12, with z along the axis of Vzz. These counts move charge from anions to cations, so they compare only between sites with like neighbours, and to about 0.03 electron. A positive imbalance makes Vzz more positive, but uneven p orbitals, which aren't counted, often outweigh it.", "The gradient at Ir is less sure than the known error says.", "At Hf, Sn1 and Sn2, a coarser mesh of k-points may change the gradient by up to a quarter, or by 0.04 × 10²¹ V/m² where it is small."]}, "run_times": {"this_property": ["r²SCAN single point with electric field gradients (11 atoms, 10×10×10 k-mesh): 1.8 min on 4 vCPUs (Intel Xeon).", "r²SCAN single point with electric field gradients on a coarser k-mesh as a check (11 atoms, 7×7×7 k-mesh): 85 s on 4 vCPUs (Intel Xeon).", "r²SCAN single point (11 atoms, 7×7×7 k-mesh): 38 s on 4 vCPUs (AMD EPYC).", "Together these used 15 vCPU-minutes."]}}